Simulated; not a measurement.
{"formula": "Zr(Se2O5)(SeO4)", "space_group": "Cc", "property": "spin–orbit splittings at the band edges", "method": {"name": "r²SCAN with spin–orbit coupling", "program": "dft", "known_error": "In our tests on 11 semiconductors with no atom heavier than tellurium, r²SCAN's split-off energies were typically 5% under the measured ones (in Carrier and Wei, arXiv:cond-mat/0403409), while its gaps are usually too narrow, and its spin splittings have had only one test against measurement (Sakano et al., arXiv:1205.3005)."}, "notes": ["The bands, and so the gap, were made self-consistent with spin–orbit coupling, with no atom moved.", "Coordinates of k are in the reciprocal axes of the conventional cell.", "The remaining notes are on the crystal's structure and ground state.", "The gap in r²SCAN is typically 20 to 30% too narrow, by our tests."], "structure": {"cell": {"a": 14.005, "b": 7.192, "c": 9.847, "beta": 123.63}, "sites": [["Zr", "4a", 0, 0.1947, 0], ["Se", "4a", 0.066, 0.3986, 0.7338], ["Se", "4a", 0.2775, 0.0354, 0.7988], ["Se", "4a", 0.325, 0.4135, 0.6572], ["O", "4a", 0.0509, 0.3717, 0.1999], ["O", "4a", 0.0808, 0.3605, 0.913], ["O", "4a", 0.1483, 0.0429, 0.1435], ["O", "4a", 0.1897, 0.3477, 0.7655], ["O", "4a", 0.3239, 0.1631, 0.6848], ["O", "4a", 0.359, 0.1488, 0.323], ["O", "4a", 0.379, 0.3971, 0.5442], ["O", "4a", 0.4563, 0.2101, 0.0881], ["O", "4a", 0.4438, 0.4769, 0.8362]], "relaxed_in": "r²SCAN", "starting_structure": "a calculated one from the Alexandria database"}, "values": {"r²SCAN_gap_without_the_coupling_eV": 3.82, "r²SCAN_gap_with_the_coupling_eV": 3.81, "valence_top_at": "zone-boundary point k = (0.5, 0.5, −0.5)", "conduction_bottom_at": "near k = (0.63, 0.01, 0.06)", "valence_spin_splitting_meV": 0, "valence_spin_splitting_coefficient_α_eV_Å": "under 0.05", "conduction_spin_splitting_meV": 15}, "ground_state": {"method": "r²SCAN", "program": "dft", "energy_above_hull_meV_per_atom": 39, "magnetic_order": "none"}, "notes_on_the_results": {"notes": ["Without the coupling, neither edge is a threefold level that lies clear of the other bands, so no split-off energy is given.", "Spins at the valence edge: the band's two branches lie within 1 meV of each other. Near the zone-boundary point k = (0.5, 0.5, −0.5) they have no splitting that is linear in k, or one with a coefficient under 0.05 eV Å. The fit gives about 0.012, which is too small to be resolved here.", "Spins at the conduction edge: the band's two branches lie 15 meV apart. The edge lies 0.177 Å⁻¹ from the zone-boundary point k = (1, 0, 0), where time reversal makes them meet, and 19 meV lower than the band there. That is more than the splitting, so the edge has been moved by something else, and no linear coefficient describes it. Close to that point the band's branches part by 2αk, with α of 0.06 eV Å along [0 1 0], under 0.05 roughly along [1 0 1], and next to nothing at right angles to both, which doesn't count as the edge's."]}, "run_times": {"this_property": ["r²SCAN+SOC single point with band energies (26 atoms, 30 k-points, with a search for the band edges over many further k-points): 1.7 min on 16 vCPUs (AMD EPYC)."]}}